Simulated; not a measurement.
{"formula": "SnSe", "space_group": "Cmcm", "property": "Mössbauer parameters", "of": {"nucleus": "119Sn"}, "method": {"name": "r²SCAN+rVV10", "program": "dft", "known_error": "In our tests its isomer shifts missed 27 measured ones by 0.12 mm/s on average, and its splittings were typically a quarter off, and too large for tin(II)."}, "notes": ["The parameters are for atoms at rest. The splitting has the sign of eQVzz, for the excited nucleus's tabulated quadrupole moment Q of −132 mb (Stone, IAEA, INDC(NDS)-0833, 2021).", "The isomer shift is against CaSnO₃ or SnO₂, from the density at the nucleus by a straight line that is fitted to measured shifts. How well it ranks similar crystals hasn't been tested.", "Spin–orbit coupling is left out, which can move the gradients at and beside Sn. In our tests it moved some heavy elements' by next to nothing, and Bi's in Bi₂Se₃ by over half.", "The remaining notes are on the crystal's structure and ground state.", "A real form can lie above another if it is made at high pressure or temperature. DFT can also misrank two forms, as r²SCAN puts rutile above anatase, and hcp Co above bcc."], "caution": "The crystal's structure or ground state is in some doubt; see the notes after the results.", "values": {"sites": {"Sn": {"isomer_shift_mm_per_s": 3.43, "quadrupole_splitting_mm_per_s": 1.15, "Vzz_1e21_V_per_m2": -13.8, "asymmetry": 0.08, "Vzz_axis": "along b (towards a neighbouring Se)"}}}, "structure": {"cell": {"a": 4.249, "b": 11.787, "c": 4.224}, "sites": [["Sn", "4c", 0, 0.1252, 0.25], ["Se", "4c", 0, 0.3547, 0.25]], "relaxed_in": "r²SCAN+rVV10", "starting_structure": "a calculated one from the Materials Project"}, "ground_state": {"method": "r²SCAN+rVV10", "program": "dft", "energy_above_hull_meV_per_atom": 20, "magnetic_order": "none"}, "notes_on_the_results": {"notes": ["By Löwdin's projections, Sn's valence shell holds 1.82 s and 1.80 p electrons, of which the p orbital along the axis of Vzz holds 0.67 electrons, and the two across it 0.57 each on average. These counts move charge from anions to cations, so they compare only between sites with like neighbours, and to about 0.03 electron. So small an imbalance says little about the gradient. In a few test crystals an s electron was worth about +3.6 mm/s of shift, and a p electron −0.4.", "The remaining notes are on the crystal's structure and ground state.", "The crystal lies 20 meV per atom above another structure of this formula, one from the Materials Project in space group Pnma.", "In r²SCAN+rVV10, a gap as narrow as this crystal's is often half the real one, or less."]}, "run_times": {"this_property": ["r²SCAN+rVV10 single point with electric field gradients (4 atoms, 420 k-points): 4 s on 4 vCPUs (AMD EPYC).", "r²SCAN+rVV10 single point (4 atoms, 420 k-points): 6 s on 4 vCPUs (AMD EPYC).", "Together these used 40 vCPU-seconds."]}}